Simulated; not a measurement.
{"what": "the N 1s and Si 2p XPS lines at a defect", "defect": "a dangling bond on Si, backed by three Si", "passivant": "N in place of the Si", "place": "1.4 Å into the Si from interface 1, Si(001) under nitrided SiO₂", "stack": "nitrided SiO₂ on Si(001)", "series": ["XPS lines: one dangling bond's passivants (at H133, a dangling bond on Si, backed by three Si) in a stack of nitrided SiO₂ on Si(001), by the passivant"], "model": "The clean cell has 262 atoms and is 12.2 × 12.2 Å in the plane. It repeats 18 Å of Si and 12 Å of amorphous SiO₂, with no vacuum. In the plane the Si has r²SCAN's lattice constant (a = 5.444 Å). The film is one small, fully bonded network of about 2.3 g/cm³, which stands in for the glass. It has six N atoms near interface 1 and three near interface 2, but its band edges and permittivity are taken as the pure oxide's. The channel's atoms with one, two and three bonds to O or N number 4, 4 and 2 at interface 1, and 4, 6 and 1 at interface 2. The cell is one of 48 networks that were annealed by switching bonds under a model of springs, with five H atoms on chosen sorts of site. The learned potential PET-MAD relaxed the lowest, and r²SCAN chose among eight for a low energy, a clean gap, a small field in the channel and a usual density. The cell was aged until 47 anneals and pushes with PET-MAD proposed nothing that r²SCAN put 0.01 eV lower. r²SCAN then relaxed its atoms and its period. A real interface has many local structures, and this is only one.", "method": "XPS binding energies by ΔSCF in VASP 6.6.1, with plane waves to 420 eV and PAW potentials, in the screened hybrid HSE06, the meta-GGA r²SCAN and the GGA PBEsol, each self-consistent. A binding energy is the total energy with one core electron taken from one atom, less the ground state's, with the atoms held. The valence electrons relax about the hole. The hole is spherical and has no spin, and the other core electrons are frozen, so there are no multiplets, spin–orbit splittings, satellites or widths. The structures were relaxed beforehand in our DFT code's HSE06. The runs have the one k-point (¼, ¼, ¼). The electron leaves the cell, and the hole's periodic images are removed by this study's own solution of Komsa and Pasquarello's model, with the layers' calculated optical permittivities. That leaves a lone hole at its nearest interface, with the thick layer on each side going on for ever, and with any layer of under 8.5 Å between them as it is. No layer has free carriers. The defect has the lowest form that a search found near its site, from starts that were built by rule or proposed by learned potentials. It's named as it was built, and its bonds show what it became. Only a few of the added and near atoms have a hole. Most near ones were picked for a bond to an added atom or for the largest change of their potential in our DFT code, so they aren't typical. Each charge has the spin that a search for lower electronic states found in our DFT code, and keeps it with the hole. Of the charges that stayed at the defect, those given are up to three that HSE06 has lowest as the Fermi level crosses the gap of Si, with the one at its top, and the neutral one of a bare O vacancy. None under −4 was tried, and those over +4 only for some impurities and added protons. The defect's own images are removed by that model too, with static permittivities, and its cell is lined up with the clean stack at the far atoms. The PAW files are H, N, O and Si_GW. VASP's warning from BRMIX comes once, as a charged cell's run starts from neutral atoms' densities, and is harmless there. Where mixing didn't settle, a run went on by direct minimisation, and any error from FEXCP is that first try's.", "known_errors": "Against measurements, this study's HSE06 values (r²SCAN's at metals) were off on average by 0.32 eV (28.4%) in 55 shifts of atoms at interfaces or defects (with the right sign in 50 of the 51 of 0.3 eV or more), 0.33 eV (12.1%) in 16 shifts between layers (with the right sign in 16 of the 16 of 0.3 eV or more) and 0.42 eV (42% of a typical shift of 1 eV) in 38 lines counted from another element's or from a metal's Fermi level. Our marks are 25% with nine right signs in ten for each of the first two groups, and 0.5 eV for the third. By those, the first misses. Without GeO₂'s values, whose miss led us to change Ge's PAW file, the first group was 0.29 eV (26.6%) off, and the first misses. 49 more measured values have no calculated one. A measured peak's assignment to a bonding is itself often inferred, and some were measured on another shell, as Ga's and Ge's 3d. Of the shifts in the first two groups, Si's 36 were 0.20 eV (10.8%) off. As a test of the frozen core, HSE06's shifts between gas molecules were set against all-electron ΔSCF in PySCF: N 1s was, on average over 5 shifts, 0.07 eV (2%) off; Si 2p was, on average over 5 shifts, 0.26 eV (12%) too large. In r²SCAN, a cell of twice the area moved six shifts in three clean stacks by up to 0.04 eV (4% of a shift of 1 eV), and a 4 × 4 mesh of k-points by up to 0.01. A shift between two layers includes this model's interface dipole. Its error can only be judged from the band offsets, which have the functional's own error too. Over this study's defects the size checks average 0.02, 0.03 and 0.07 eV at charges 0, ±1 and ±2 (about 9, 3 and 6% of the initial-state changes), though far-reaching forms have none. At ±3 and ±4, where few have one, the correction for the defect's images averages 0.4 eV (25%). No higher charge has one, so those are the least sure. ", "conventions": "A shift is positive where the binding energy is higher, and counts from a layer's mean line in the clean stack: Si 2p from that of the Si. A mean line is that of the layer's regular inner atoms, with their mean initial state and the mean screening of up to three of them. A shift's initial-state part is that of the core's Kohn–Sham level in the ground state, and its final-state part is the rest, which comes from how the hole is screened. Each binding energy is calculated as a difference from the same line in a gas, and put on an absolute scale by the measured N 1s at 405.56 eV in NH₃ (as given in Huang, J. Chem. Theory Comput., 20, 7990, 2024) and Si 2p at 107.3 eV in SiH₄ (as given in Ozaki, arXiv:1607.05544, 2016). A shift uses no measured value. The valence edge of Si is its bulk's, at the layer's middle in the clean stack, in each functional's own bands, and a crystal's includes spin–orbit coupling. Its distance from this cell's last filled level is our DFT code's, with r²SCAN's for PBEsol. A measurement from the Fermi level is higher by that level's height over the edge. An IAO charge is an atom's charge in our DFT code's intrinsic atomic orbitals, in HSE06, without the hole. Atoms keep their numbers in the clean stack. A depth counts from the plane that divides two layers, which an interface's own atoms can lie on either side of. Both interfaces are Si(001) under nitrided SiO₂. Added atoms follow the last. A change is an atom's binding energy with the defect, less its own in the clean stack. Places in Å count from the defect's centre, with z across the layers.", "mean_lines_of_the_clean_stack": [{"line": "Si 2p", "layer": "Si", "inner_atoms": 90, "of_which_a_hole_counts_in_the_mean": 1, "shift_eV": "the zero", "Si 2p binding energy from the valence edge of Si, eV": {"HSE06": 99.14, "r²SCAN": 99.28, "PBEsol": 99.6}, "standard_deviation_of_their_initial_state_shifts_in_PBEsol_eV": 0.07, "slope_of_the_layer's_initial_state_shifts_along_z_in_PBEsol_eV_per_nm": 0.01, "part of the line that is screening by the other layers, in the continuum model, eV": 0.02}, {"line": "Si 2p", "layer": "amorphous SiO₂", "inner_atoms": 15, "of_which_a_hole_counts_in_the_mean": 3, "shift_eV": {"HSE06": 4.03, "r²SCAN": 4.15, "PBEsol": 3.76}, "Si 2p binding energy from the valence edge of Si, eV": {"HSE06": 103.17, "r²SCAN": 103.43, "PBEsol": 103.36}, "standard_deviation_of_their_initial_state_shifts_in_PBEsol_eV": 0.15, "slope_of_the_layer's_initial_state_shifts_along_z_in_PBEsol_eV_per_nm": -0.05, "part of the line that is screening by the other layers, in the continuum model, eV": -0.24}], "the_same_atoms_in_the_clean_stack": [{"atom": "Si113", "place": "2.5 Å into the Si from interface 1", "bonds_angstrom": {"Si103": 2.335, "Si123": 2.349, "Si104": 2.349, "Si124": 2.353}, "iao_charge": -0.1, "Si 2p shift, eV": {"HSE06": -0.14, "r²SCAN": -0.14, "PBEsol": -0.13}, "parts_of_PBEsol's_shift_eV": {"initial_state": -0.24, "final_state": 0.11}}, {"atom": "N138", "place": "0.4 Å into the amorphous SiO₂ from interface 1", "bonds_angstrom": {"Si162": 1.717, "Si157": 1.718, "Si127": 1.803}, "bond_angles_degrees": [107, 121, 121], "iao_charge": -1.09, "N 1s binding energy from the valence edge of Si, eV": {"HSE06": 397.44, "r²SCAN": 397.66, "PBEsol": 397.93}}], "with_the_defect": [{"charge": "0", "net_spin_moment_mu_B": 0, "Fermi levels at which our DFT code's HSE06 has it lowest of the charges that stayed at the defect, in eV over the valence edge of Si where that layer comes nearest, in a gap of 1.13 eV": [0.0, 1.13], "place": "1.8 Å into the Si from interface 1", "new_bonds_angstrom": {"Si113–N263": 1.85, "Si118–N263": 1.83, "Si127–N263": 1.84}, "atoms_with_a_hole": [{"atom": "N263", "which": "added", "place": "1.8 Å into the Si from interface 1", "bonds_angstrom": {"Si118": 1.829, "Si127": 1.838, "Si113": 1.852}, "bond_angles_degrees": [111, 119, 119], "iao_charge": -0.96, "N 1s binding energy from the valence edge of Si, eV": {"HSE06": 397.2, "r²SCAN": 397.38, "PBEsol": 397.64}}, {"atom": "Si113", "which": "bonded to the added N", "place": "2.4 Å into the Si from interface 1", "bonds_angstrom": {"N263": 1.852, "Si103": 2.325, "Si104": 2.447, "Si123": 2.449}, "iao_charge": 0.35, "Si 2p shift, eV": {"HSE06": 0.88, "r²SCAN": 0.85, "PBEsol": 0.74}, "parts_of_PBEsol's_shift_eV": {"initial_state": 0.65, "final_state": 0.09}, "change_eV": {"HSE06": 1.02, "r²SCAN": 0.98, "PBEsol": 0.87}, "parts_of_PBEsol's_change_eV": {"initial_state": 0.89, "final_state": -0.02}}, {"atom": "N138", "which": "3.2 Å from the defect's centre", "place": "0.3 Å into the amorphous SiO₂ from interface 1", "bonds_angstrom": {"Si157": 1.73, "Si162": 1.743, "Si127": 1.832}, "bond_angles_degrees": [109, 116, 124], "iao_charge": -1.09, "N 1s binding energy from the valence edge of Si, eV": {"HSE06": 397.54, "r²SCAN": 397.76, "PBEsol": 398.02}, "change_eV": {"HSE06": 0.1, "r²SCAN": 0.1, "PBEsol": 0.09}, "parts_of_PBEsol's_change_eV": {"initial_state": 0.15, "final_state": -0.06}}], "near_atoms_angstrom": {"N263": [0.0, 0.0, 0.0], "Si118": [1.29, 1.09, -0.7], "Si127": [0.66, -1.68, 0.36], "Si113": [-1.73, 0.15, -0.63], "Si103": [-1.62, -1.6, -2.15], "Si108": [2.11, -0.31, -2.37], "N138": [1.22, -2.13, 2.05], "Si116": [-0.96, -3.23, -0.61], "Si117": [2.68, -1.96, -0.88], "Si129": [3.36, 1.4, 0.52], "Si97": [0.21, -0.99, -3.53], "Si106": [0.82, 3.15, -1.9], "Si104": [-2.57, 2.01, -1.99], "O228": [2.26, 0.25, 3.1], "Si123": [-3.82, -0.03, 0.64], "Si157": [2.53, -1.35, 2.87], "O212": [-3.54, -0.95, 1.96]}, "PBEsol's initial-state changes of the near atoms' lines, with no hole, eV": {"Si118 2p": 0.78, "Si127 2p": 0.6, "Si113 2p": 0.89, "Si103 2p": -0.13, "Si108 2p": -0.15, "N138 1s": 0.15, "Si116 2p": 0.02, "Si117 2p": 0.01, "Si129 2p": 0.05, "Si97 2p": -0.02, "Si106 2p": 0.18, "Si104 2p": 0.16, "O228 1s": -0.01, "Si123 2p": 0.18, "Si157 2p": 0.05, "O212 1s": -0.05}}], "agreement_of_the_functionals_on_the_changes": {"margin": 0.1, "all methods": {"on_each_atom's_sign": {"agree": 1, "disagree": 0, "too_close_to_tell": 1}, "on_each_pair's_order": {"agree": 1, "disagree": 0}}, "r²SCAN against HSE06": {"on_each_atom's_sign": {"agree": 1, "disagree": 0, "too_close_to_tell": 1}, "on_each_pair's_order": {"agree": 1, "disagree": 0}, "mean_difference": -0.02, "mean_absolute_difference_as_percent_of_the_mean_size": 3.6, "mean_absolute_difference_in_changes_between_atoms_as_percent_of_their_mean_size": 4.3}, "PBEsol against HSE06": {"on_each_atom's_sign": {"agree": 1, "disagree": 0, "too_close_to_tell": 1}, "on_each_pair's_order": {"agree": 1, "disagree": 0}, "mean_difference": -0.08, "mean_absolute_difference_as_percent_of_the_mean_size": 14.3, "mean_absolute_difference_in_changes_between_atoms_as_percent_of_their_mean_size": 15.2}}, "median minutes for one hole on 32 CPUs, with each functional starting from the last one's orbitals": {"PBEsol": 4.8, "r²SCAN": 6.3, "HSE06": 26.9}, "run_times": ["single points of the ground state in VASP, in PBEsol, then r²SCAN, then HSE06, 2 runs (261 to 262 atoms): 1,726 to 2,719 s each on 32 vCPUs (AMD EPYC).", "single points with a core hole in VASP, in PBEsol, then r²SCAN, then HSE06, 9 runs (261 to 262 atoms): 1,390 to 2,740 s each on 32 vCPUs (AMD EPYC, Intel Xeon)."]}